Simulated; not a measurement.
{"formula": "KSeO2Cl", "space_group": "P2_1/m", "property": "spin–orbit splittings at the band edges", "method": {"name": "r²SCAN with spin–orbit coupling", "program": "dft", "known_error": "In our tests on 11 semiconductors with no atom heavier than tellurium, r²SCAN's split-off energies were typically 5% under the measured ones (in Carrier and Wei, arXiv:cond-mat/0403409), while its gaps are usually too narrow, and its spin splittings have had only one test against measurement (Sakano et al., arXiv:1205.3005)."}, "notes": ["The bands, and so the gap, were made self-consistent with spin–orbit coupling, with no atom moved.", "The crystal has an inversion, which with time reversal keeps every level twofold, so no band's spins are split.", "Coordinates of k are in the reciprocal axes of the conventional cell.", "The remaining notes are on the crystal's structure and ground state.", "The gap in r²SCAN is typically 20 to 30% too narrow, by our tests."], "structure": {"cell": {"a": 5.213, "b": 5.761, "c": 7.568, "beta": 99.89}, "sites": [["K", "2e", 0.1915, 0.25, 0.328], ["Se", "2e", 0.3117, 0.25, 0.7967], ["Cl", "2e", 0.8057, 0.25, 0.8932], ["O", "4f", 0.2805, 0.0216, 0.6661]], "relaxed_in": "r²SCAN", "starting_structure": "a calculated one from the Open Quantum Materials Database"}, "values": {"r²SCAN_gap_without_the_coupling_eV": 2.26, "r²SCAN_gap_with_the_coupling_eV": 2.25, "valence_top_at": "zone-boundary point k = (0.5, 0, −0.5)", "conduction_bottom_at": "zone-boundary point k = (0.5, 0, −0.5)", "valence_spin_splitting_meV": 0, "valence_spin_splitting_coefficient_α_eV_Å": 0, "conduction_spin_splitting_meV": 0, "conduction_spin_splitting_coefficient_α_eV_Å": 0}, "ground_state": {"method": "r²SCAN", "program": "dft", "energy_above_hull_meV_per_atom": 31, "magnetic_order": "none"}, "notes_on_the_results": {"notes": ["Without the coupling, neither edge is a threefold level that lies clear of the other bands, so no split-off energy is given."]}, "run_times": {"this_property": ["r²SCAN+SOC single point with band energies (10 atoms, 40 k-points, with a search for the band edges over many further k-points): 11 s on 16 vCPUs (Intel Xeon)."]}}